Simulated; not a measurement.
{"film": "amorphous Sn–Zn oxide (Sn:Zn = 2:1)", "defect": "one added H", "series": "Added H atoms in amorphous Sn–Zn oxide (Sn:Zn = 2:1), from site to site", "method": "Plane-wave PAW DFT in our DFT code, at the one k-point (¼, ¼, ¼) and at the film's own fixed lattice. r²SCAN found the structures, with the middle of a smooth cutoff at 330 eV in the searches and then at 540 eV. HSE06, DD-PBE0 and HISS are single points at those structures, at 510 eV. DD-PBE0 has 1/ε∞ = 0.261 of exact exchange, by the film's calculated ε∞, and HISS is a double range-separated hybrid. An even number of electrons was relaxed without spin, and then tested for a lower magnetic state in r²SCAN, but in the hybrids only at saddles with a narrow gap. \"HSE06, relaxed\" is no single point, but has each structure converged again in HSE06. At each charge DFT relaxed starting structures about the site, and for a full shell that stayed there a learned potential proposed more. The lowest form at the site was taken, which needn't be the lowest in the cell. Where hops were searched, it then settled, step by step, into any lower minimum that it reaches with its electrons kept, either over less than 0.2 eV or, if that minimum is no hop away, by a way no higher than its lowest hop. Values are for the settled form unless they say otherwise. H was searched throughout one sphere, of radius 3.5 Å about an O, so its forms lie at different places. At +1 it's a hydroxyl. At −1 it was searched as H⁻ on metal, and separately as a hydroxyl beside two electrons that metals trap within 4.2 Å of the H, and a level takes the lower of those in each method unless it says otherwise. That second search mostly began by drawing two metals together as the O between them made way, or by making room for a lone pair on any Sn, Sb or Ge. It had no learned potential, hops or settling, so how fast its form arises is unknown, and charge 0 wasn't started from it. A hop moves an O or H by over 1.5 Å to another site, or changes what an H is bonded to. It keeps any trapped electrons at every minimum and saddle on its way, and in r²SCAN has a barrier back of at least 0.15 eV. Its barrier is r²SCAN's highest saddle over the start, with no zero-point energy or correction for images. Where it has several, those within 0.1 eV of that one were tested too, and some lower ones, as where its prefactor is large. Its rate adds the waiting time over any of them that lengthens the wait by a quarter or more in some method. An untested one may still be the slowest. A rate is along that one way, and counts no time in any minimum but the start. A hop's end may fall further. A single hop may be undone, so these aren't the activation energies of diffusion. Climbing-image nudged elastic bands (NEBs) ran towards the likeliest neighbouring minima. A saddle was sought at each hump, and any that converged was relaxed down both sides, until saddles, or NEBs with no hump, joined the two ends, or a few rounds had run. The lowest hops found are given, with each sort of end in turn. Rates are from harmonic transition-state theory with quantum modes and no thermal expansion, times Skodje and Truhlar's tunnelling factor for a parabolic barrier. A prefactor is one saddle's rate divided by exp(−barrier/kT), so it includes the zero-point energy, which the barrier leaves out. Every method's rate has r²SCAN's prefactor, in which any other mode within 15 cm⁻¹ of zero counts as 15. The modes are the whole cell's, at the lower cutoff. Structures and charges are r²SCAN's. A metal counts as bonded to O and to H within 2.6 and 2.35 Å for Sn and 2.5 and 2.25 Å for Zn. A bond to O is broken or made if it passes that by 0.15 Å on both sides. Coordinates are in Å from the O, the vacant site, the H or the middle of two H.", "film's_making": "The film is modelled by 6 cubic and periodic cells of 152 atoms, with no surface and no hydrogen of their own. They're fully oxidised (Sn at +4, Zn at +2), so no cation dopes them, and they have no carriers. A learned potential cooled each from a melt, at 30 K/ps from 1,900 to 700 K, at no pressure. Its cations began mixed at random, and cells so small can't show whether they would separate. r²SCAN relaxed the cells to zero pressure, though a cube keeps a shear stress, mostly of 1 to 2 GPa, and aged them: it put a vacancy (neutral, and +2) or a proton at each O, or a hydride beside each metal atom, relaxed, undid that and relaxed again, and kept forms that were over 0.04 eV lower with no O–O or metal–metal bond. A wider search can still find lower ones. A sputtered or ALD film isn't made so, and its structure may differ.", "known_errors": "A random sample of defects was repeated, across some tens of amorphous oxides of In or Sn with various other cations. At the same structures, 55 r²SCAN barriers differed in VASP by 0.04 eV (root mean square; 5% of their mean). Against the RPA at the same structures, 227 barriers differed by 14% of their mean in r²SCAN, 8% in HSE06, 7% in DD-PBE0 and 18% in HISS (root mean squares). On average r²SCAN's were 7% lower, and HISS's 7% higher. The following tests are of the same methods in amorphous In–Ga–Zn oxides, and not in this film. At 34 sites r²SCAN's search was repeated with twice the effort and another seed. Of their 50 lowest barriers, 37 stayed within 0.05 eV. The rest moved by a median of 24%, and three several-fold, mostly as the defect began in another form. At the full cutoff and with opposite finite differences, 12 hops' r²SCAN prefactors moved by 0.08 of a decade (root mean square; 20%), but the harmonic approximation itself wasn't tested. Converged again in cells eight times as large, in r²SCAN at the lower cutoff, 61 barriers moved by 0.10 eV (root mean square; 12% of their mean), and most where the defect rearranges the film widely. Nine more had saddles whose filled level lay over r²SCAN's conduction edge or within 0.3 eV of it, and at least four of those ionised. Even with their electrons kept at the defect, the nine fell by 25% on average (17% in HSE06 at those structures), and two by over 75%. ", "lab_check": "Nothing that this method gives for defects in this film has been checked against measurements. Against six measured amorphous oxides with Sn or Mg, HSE06's gaps were on average 31% too narrow, and HISS's and DD-PBE0's 12 and 15% off (root mean squares). What follows is of the same method in oxides of In, Ga and Zn alone. We found no measurement of single hops in a film, or of H⁻'s, so only H⁺'s long-range diffusion was tested. For H⁺ in crystalline In₂O₃, HSE06's diffusivity at 450 °C was 6 times the measured one, within our bar of 30 times, but its activation energy was 44% (0.21 eV) too high, which misses our bar of 25%. In amorphous InGaZnO₄, HSE06's diffusivity (a geometric mean of eight cells) was off from four measured ones by a factor of 12 (from the logarithms' root mean square), within the bar of 30, being about 12 times too low at 100 °C and 19 times too high at 400. Its activation energy was 54% (0.44 eV) over the slope through those four, which misses the bar of 25%, and the other methods' were 46 to 68% over. The search was widened after the first comparison, in which HSE06 had a factor of 14 and 61%. The four are from one study, by way of a later paper's figure, of films rich in H whose ratio we took to be 1:1:1, and don't lie on one line: deuterium's slope up to 200 °C is 0.89 eV, and H's from 300 °C is 1.29. In crystalline ZnO, where we set no bar as measured slopes disagree, HSE06's diffusivity at 300 °C was about 85 times two measured ones, which traps may lower. Models of films' anneals and transistors' drift that were built on like calculations have missed their tests against measurements.", "cell": {"atoms": "Sn38 Zn19 O95", "side_Å": 12.49, "film's_density_g/cm³": 6.33}, "site": "cell 1, site 106, an O that was chosen at random, apart from its cell's others", "charges": [{"charge": "+1", "start": {"hydrogen_is": "a hydroxyl", "hydrogen": [{"nearest_O_Å": 1.029, "next_O_Å": 1.46, "between_those_O_Å": 2.47, "nearest_O's_metals": "Zn at 2.04 Å (5 O), Sn at 2.19 Å (6 O), Sn at 2.23 Å (6 O)", "Bader_charge_e": 0.63}]}, "search": "34 relaxations at neighbouring places, 56 NEBs and 59 saddles", "hops": [{"hop": "the proton moves to another O", "saddles_on_the_way": 3, "at_the_highest": "H turns on its O", "H_moves_Å": [3.04], "film's_change": {"furthest_move": "O by 1.32 Å", "move_over_0.5_Å": "1 O", "bonds_broken": "1 Sn–O and 1 Zn–O", "bonds_made": "1 Sn–O"}, "saddle": {"its_unstable_mode_moves_most": "H", "hydrogen": [{"nearest_O_Å": 0.97, "next_O_Å": 2.5, "between_those_O_Å": 2.98, "nearest_O's_metals": "Zn at 2.10 Å (5 O), Sn at 2.12 Å (6 O)", "Bader_charge_e": 0.55}], "atoms_within_3.5_Å_of_the_moving_H_xyz": "H 0.00 0.00 0.00; O 0.21 -0.13 0.94; Zn -1.54 0.93 1.41; Sn 2.16 -0.93 0.72; O 1.92 -0.70 -1.43; Zn -0.30 0.57 -2.55; O -2.54 -0.52 0.59; O 0.75 1.92 -1.79; O -0.97 -1.57 -2.03; O 1.05 -2.64 0.29; O -1.21 2.58 0.33; O -2.05 0.87 -1.85; O 2.96 0.88 0.63; Sn 0.87 -2.41 -1.89; Sn 2.64 1.57 -1.32; Sn -2.67 -1.96 -0.82", "imaginary_wavenumber_cm⁻¹": 179}, "end": {"hydrogen_is": "a hydroxyl", "hydrogen": [{"nearest_O_Å": 0.975, "next_O_Å": 2.19, "between_those_O_Å": 3.11, "nearest_O's_metals": "Zn at 2.08 Å (5 O), Sn at 2.11 Å (6 O)", "Bader_charge_e": 0.58}]}, "end_over_the_start_eV": {"r²SCAN": 0.5, "HSE06": 0.54, "DD-PBE0": 0.54, "HISS": 0.52, "HSE06, relaxed": 0.53}, "barrier_eV": {"r²SCAN": 0.7, "HSE06": 0.74, "DD-PBE0": 0.73, "HISS": 0.71, "HSE06, relaxed": 0.73}, "barrier's_range_across_methods": {"eV": 0.03, "percent_of_their_mean": 5}, "zero-point_change_eV": -0.01, "rates": {"100 °C": {"prefactor_THz": 9.2, "log10_of_the_rate_per_second": {"r²SCAN": 3.5, "HSE06": 3.0, "DD-PBE0": 3.0, "HISS": 3.4, "HSE06, relaxed": 3.1}, "range_in_decades": 0.5, "H's_rate_over_D's": 1.0}, "250 °C": {"prefactor_THz": 12.0, "log10_of_the_rate_per_second": {"r²SCAN": 6.3, "HSE06": 6.0, "DD-PBE0": 6.0, "HISS": 6.2, "HSE06, relaxed": 6.0}, "range_in_decades": 0.3, "H's_rate_over_D's": 1.0}, "400 °C": {"prefactor_THz": 14.0, "log10_of_the_rate_per_second": {"r²SCAN": 7.9, "HSE06": 7.6, "DD-PBE0": 7.7, "HISS": 7.8, "HSE06, relaxed": 7.7}, "range_in_decades": 0.3, "H's_rate_over_D's": 1.0}}}, {"hop": "the proton moves to another O", "saddles_on_the_way": 2, "at_the_highest": "H turns on its O", "H_moves_Å": [3.86], "film's_change": {"furthest_move": "O by 0.29 Å"}, "saddle": {"its_unstable_mode_moves_most": "H", "hydrogen": [{"nearest_O_Å": 0.984, "next_O_Å": 2.0, "between_those_O_Å": 2.58, "nearest_O's_metals": "Sn at 2.18 Å (6 O), Sn at 2.20 Å (6 O), Zn at 2.46 Å (5 O)", "Bader_charge_e": 0.6}], "atoms_within_3.5_Å_of_the_moving_H_xyz": "H 0.00 0.00 0.00; O -0.14 0.89 -0.39; O -1.19 -0.46 1.54; O 0.16 -1.76 -1.16; Sn -2.23 0.40 0.11; Sn 2.01 1.12 -0.11; O 2.18 -0.68 0.79; O 2.02 0.09 -1.92; Sn 2.29 -1.78 -0.95; O -2.54 -0.97 -1.42; O 0.20 -2.83 1.28; O 1.72 1.94 1.72; Sn -1.01 -1.26 -2.81; O -2.21 2.27 0.84; O -0.63 0.79 -3.12; Zn 1.61 0.49 2.97; Zn -0.30 3.30 -0.84", "imaginary_wavenumber_cm⁻¹": 541}, "end": {"hydrogen_is": "a hydroxyl", "hydrogen": [{"nearest_O_Å": 1.047, "next_O_Å": 1.44, "between_those_O_Å": 2.49, "nearest_O's_metals": "Sn at 2.04 Å (6 O), Sn at 2.06 Å (6 O)", "Bader_charge_e": 0.65}]}, "end_over_the_start_eV": {"r²SCAN": -0.56, "HSE06": -0.53, "DD-PBE0": -0.53, "HISS": -0.56, "HSE06, relaxed": -0.52}, "barrier_eV": {"r²SCAN": 1.0, "HSE06": 0.99, "DD-PBE0": 0.99, "HISS": 0.97, "HSE06, relaxed": 0.99}, "barrier's_range_across_methods": {"eV": 0.03, "percent_of_their_mean": 3}, "zero-point_change_eV": -0.02, "rates": {"100 °C": {"prefactor_THz": 42.0, "log10_of_the_rate_per_second": {"r²SCAN": 0.1, "HSE06": 0.3, "DD-PBE0": 0.3, "HISS": 0.6, "HSE06, relaxed": 0.3}, "range_in_decades": 0.4, "H's_rate_over_D's": 1.2}, "250 °C": {"prefactor_THz": 46.0, "log10_of_the_rate_per_second": {"r²SCAN": 4.0, "HSE06": 4.1, "DD-PBE0": 4.2, "HISS": 4.3, "HSE06, relaxed": 4.1}, "range_in_decades": 0.3, "H's_rate_over_D's": 1.2}, "400 °C": {"prefactor_THz": 51.0, "log10_of_the_rate_per_second": {"r²SCAN": 6.2, "HSE06": 6.3, "DD-PBE0": 6.3, "HISS": 6.5, "HSE06, relaxed": 6.3}, "range_in_decades": 0.2, "H's_rate_over_D's": 1.2}}}, {"hop": "the proton moves to another O", "saddles_on_the_way": 2, "H_moves_Å": [4.04], "film's_change": {"furthest_move": "Zn by 0.47 Å"}, "saddle": {"its_unstable_mode_moves_most": "H", "hydrogen": [{"nearest_O_Å": 1.234, "next_O_Å": 1.28, "between_those_O_Å": 2.41, "nearest_O's_metals": "Zn at 2.04 Å (4 O), Sn at 2.13 Å (6 O), Sn at 2.20 Å (5 O)", "Bader_charge_e": 0.59}], "atoms_within_3.5_Å_of_the_moving_H_xyz": "H 0.00 0.00 0.00; O 1.00 0.21 0.69; O -0.45 -0.28 -1.17; Sn 1.69 -0.55 -1.17; Zn -0.64 1.57 -1.82; O -0.53 2.46 0.13; O -1.32 -2.04 0.67; Zn 1.26 -1.48 1.80; O -2.63 0.55 0.03; O 1.60 1.48 -1.65; Sn 1.47 2.30 0.21; Sn -2.35 -1.28 -0.81; O 1.89 -2.26 -0.13; O -1.33 0.23 2.68; Sn -2.00 1.77 1.49", "imaginary_wavenumber_cm⁻¹": 1272}, "end": {"hydrogen_is": "a hydroxyl", "hydrogen": [{"nearest_O_Å": 0.987, "next_O_Å": 1.94, "between_those_O_Å": 2.88, "nearest_O's_metals": "Zn at 2.18 Å (4 O), Sn at 2.20 Å (6 O), Sn at 2.28 Å (5 O)", "Bader_charge_e": 0.61}]}, "end_over_the_start_eV": {"r²SCAN": 0.33, "HSE06": 0.4, "DD-PBE0": 0.4, "HISS": 0.41, "HSE06, relaxed": 0.4}, "barrier_eV": {"r²SCAN": 1.08, "HSE06": 1.17, "DD-PBE0": 1.18, "HISS": 1.29, "HSE06, relaxed": 1.17}, "barrier's_range_across_methods": {"eV": 0.21, "percent_of_their_mean": 18}, "zero-point_change_eV": -0.11, "other_saddles_that_slow_it": [{"over_r²SCAN's_highest_eV": {"r²SCAN": -0.08, "HSE06": -0.18, "DD-PBE0": -0.19, "HISS": -0.33}, "imaginary_wavenumber_cm⁻¹": 541, "zero-point_change_eV": -0.02, "prefactor_THz": {"100 °C": 42.0, "250 °C": 46.0, "400 °C": 51.0}}], "rates": {"100 °C": {"prefactor_THz": 390.0, "log10_of_the_rate_per_second": {"r²SCAN": -0.2, "HSE06": -1.2, "DD-PBE0": -1.4, "HISS": -2.9, "HSE06, relaxed": -1.2}, "range_in_decades": 2.6, "H's_rate_over_D's": 3.6}, "250 °C": {"prefactor_THz": 90.0, "log10_of_the_rate_per_second": {"r²SCAN": 3.4, "HSE06": 2.7, "DD-PBE0": 2.6, "HISS": 1.5, "HSE06, relaxed": 2.7}, "range_in_decades": 1.9, "H's_rate_over_D's": 2.4}, "400 °C": {"prefactor_THz": 50.0, "log10_of_the_rate_per_second": {"r²SCAN": 5.5, "HSE06": 4.9, "DD-PBE0": 4.8, "HISS": 4.0, "HSE06, relaxed": 4.9}, "range_in_decades": 1.5, "H's_rate_over_D's": 1.9}}, "notes": ["Its rates, and H's over D's (in r²SCAN), count the other saddle given too, while the barrier and the prefactor beside them are those of r²SCAN's highest alone. A height over it is from single points at both saddles, as the search left them, with spin tested only at a narrow gap. Relaxed HSE06 takes HSE06's."]}], "notes": ["It also shifts to and from a neighbouring place, over less than 0.2 eV and with too low a barrier back to count as a hop."]}, {"charge": "−1", "start": {"hydrogen_is": "H on metal", "hydrogen": [{"nearest_O_Å": 2.281, "its_metals": "Zn at 1.73 Å (3 O), Sn at 1.85 Å (6 O)", "Bader_charge_e": -0.42}]}, "search": "22 relaxations at neighbouring places, 16 NEBs and 18 saddles", "ionising": "It can give electrons to the conduction band, as it becomes a hydroxyl. In r²SCAN the lowest such way found has its top 1.02 eV over the start. That is only an upper bound, and has no rate, since the band lies well over its true edge at this k-point.", "hops": [{"hop": "H moves among the metals", "saddles_on_the_way": 2, "H_moves_Å": [2.81], "film's_change": {"furthest_move": "O by 1.12 Å", "move_over_0.5_Å": "4 O and 1 Zn", "bonds_broken": "4 Sn–O", "bonds_made": "1 Sn–O"}, "saddle": {"its_unstable_mode_moves_most": "H", "hydrogen": [{"nearest_O_Å": 2.269, "its_metals": "Zn at 1.62 Å (3 O)", "Bader_charge_e": -0.43}], "atoms_within_3.5_Å_of_the_moving_H_xyz": "H 0.00 0.00 0.00; Zn -1.39 -0.10 0.83; O 0.28 1.29 -1.85; O -0.39 -1.71 1.58; Zn -0.79 -0.21 -2.22; O 1.45 -1.46 -1.28; Sn 2.04 0.85 -1.08; Sn 1.56 -1.70 0.94; O 2.39 0.11 0.87; O -1.75 1.85 0.54; O -2.56 0.17 -1.61; O -1.44 -2.32 -1.84; O -3.02 -1.19 0.75", "imaginary_wavenumber_cm⁻¹": 154}, "end": {"hydrogen_is": "H on metal", "hydrogen": [{"nearest_O_Å": 2.262, "its_metals": "Sn at 1.74 Å (5 O)", "Bader_charge_e": -0.37}]}, "end_over_the_start_eV": {"r²SCAN": 0.03, "HSE06": -0.06, "DD-PBE0": -0.08, "HISS": -0.3, "HSE06, relaxed": -0.06}, "barrier_eV": {"r²SCAN": 0.34, "HSE06": 0.34, "DD-PBE0": 0.33, "HISS": 0.26, "HSE06, relaxed": 0.33}, "barrier's_range_across_methods": {"eV": 0.08, "percent_of_their_mean": 24}, "zero-point_change_eV": -0.03, "other_saddles_that_slow_it": [{"over_r²SCAN's_highest_eV": {"r²SCAN": -0.07, "HSE06": -0.07, "DD-PBE0": -0.07, "HISS": -0.04}, "imaginary_wavenumber_cm⁻¹": 139, "zero-point_change_eV": -0.02, "prefactor_THz": {"100 °C": 8.4, "250 °C": 7.5, "400 °C": 7.1}}], "rates": {"100 °C": {"prefactor_THz": 11.0, "log10_of_the_rate_per_second": {"r²SCAN": 8.4, "HSE06": 8.4, "DD-PBE0": 8.4, "HISS": 9.4, "HSE06, relaxed": 8.5}, "range_in_decades": 1.0, "H's_rate_over_D's": 1.4}, "250 °C": {"prefactor_THz": 9.6, "log10_of_the_rate_per_second": {"r²SCAN": 9.6, "HSE06": 9.6, "DD-PBE0": 9.7, "HISS": 10.3, "HSE06, relaxed": 9.7}, "range_in_decades": 0.7, "H's_rate_over_D's": 1.2}, "400 °C": {"prefactor_THz": 9.3, "log10_of_the_rate_per_second": {"r²SCAN": 10.3, "HSE06": 10.3, "DD-PBE0": 10.3, "HISS": 10.8, "HSE06, relaxed": 10.3}, "range_in_decades": 0.5, "H's_rate_over_D's": 1.2}}, "notes": ["Its rates, and H's over D's (in r²SCAN), count the other saddle given too, while the barrier and the prefactor beside them are those of r²SCAN's highest alone. A height over it is from single points at both saddles, as the search left them, with spin tested only at a narrow gap. Relaxed HSE06 takes HSE06's."]}, {"hop": "H moves among the metals", "saddles_on_the_way": 1, "H_moves_Å": [2.73], "film's_change": {"furthest_move": "O by 1.66 Å", "move_over_0.5_Å": "2 O", "bonds_broken": "2 Sn–O", "bonds_made": "1 Zn–O"}, "saddle": {"its_unstable_mode_moves_most": "H", "hydrogen": [{"nearest_O_Å": 2.052, "its_metals": "Zn at 1.61 Å (3 O), Sn at 2.08 Å (6 O), Sn at 2.14 Å (5 O)", "Bader_charge_e": -0.45}], "atoms_within_3.5_Å_of_the_moving_H_xyz": "H 0.00 0.00 0.00; Zn 0.20 1.60 0.03; O -0.88 -1.68 0.78; Sn 1.21 -1.51 0.74; Sn -0.34 -0.72 -1.98; O 1.52 -1.22 -1.32; O 0.28 1.39 -1.93; O -1.57 1.78 0.81; O 2.30 0.18 1.24; O -2.28 -0.20 -1.80; Sn -2.99 1.28 -0.51; O 1.15 2.97 0.86; Sn -2.47 -1.20 1.96; O -0.82 -2.87 -1.75", "imaginary_wavenumber_cm⁻¹": 167}, "end": {"hydrogen_is": "H on metal", "hydrogen": [{"nearest_O_Å": 2.352, "its_metals": "Zn at 1.66 Å (3 O), Sn at 1.80 Å (5 O)", "Bader_charge_e": -0.44}]}, "end_over_the_start_eV": {"r²SCAN": 0.03, "HSE06": 0.05, "DD-PBE0": 0.05, "HISS": 0.04, "HSE06, relaxed": 0.03}, "barrier_eV": {"r²SCAN": 0.52, "HSE06": 0.48, "DD-PBE0": 0.48, "HISS": 0.47, "HSE06, relaxed": 0.48}, "barrier's_range_across_methods": {"eV": 0.05, "percent_of_their_mean": 10}, "zero-point_change_eV": 0.01, "rates": {"100 °C": {"prefactor_THz": 0.9, "log10_of_the_rate_per_second": {"r²SCAN": 4.9, "HSE06": 5.5, "DD-PBE0": 5.4, "HISS": 5.6, "HSE06, relaxed": 5.4}, "range_in_decades": 0.7, "H's_rate_over_D's": 1.1}, "250 °C": {"prefactor_THz": 0.96, "log10_of_the_rate_per_second": {"r²SCAN": 6.9, "HSE06": 7.3, "DD-PBE0": 7.3, "HISS": 7.4, "HSE06, relaxed": 7.3}, "range_in_decades": 0.5, "H's_rate_over_D's": 1.1}, "400 °C": {"prefactor_THz": 0.99, "log10_of_the_rate_per_second": {"r²SCAN": 8.1, "HSE06": 8.4, "DD-PBE0": 8.4, "HISS": 8.5, "HSE06, relaxed": 8.4}, "range_in_decades": 0.4, "H's_rate_over_D's": 1.1}}}]}], "note_on_the_runs": "A run of rough relaxations has up to four, with the time of all and the steps of the longest.", "run_times": ["rough r²SCAN relaxations of a search, in our DFT code, 16 runs (153 atoms): 150 to 1,229 s each on 4 vCPUs (AMD EPYC, Intel Xeon).", "rough r²SCAN bands, with their saddles and descents, in our DFT code, 72 runs (153 atoms): 231 to 3,504 s each on 4 vCPUs (AMD EPYC, Intel Xeon).", "r²SCAN saddle search and single point, in our DFT code, 6 runs (153 atoms): 174 to 591 s each on 8 vCPUs (AMD EPYC, Intel Xeon).", "single points in HSE06, DD-PBE0, HISS, with the search for lower states, in our DFT code, 10 runs (153 atoms): 35 to 71 s each on one H100.", "HSE06 saddle search and single point, in our DFT code, 5 runs (153 atoms): 25 to 35 s each on one H100.", "r²SCAN relaxation and single point, in our DFT code, 5 runs (153 atoms): 139 to 349 s each on 8 vCPUs (AMD EPYC, Intel Xeon).", "HSE06 relaxation and single point, in our DFT code, 5 runs (153 atoms): 20 to 29 s each on one H100.", "the whole cell's rough r²SCAN force constants, by finite differences, in our DFT code, 8 runs (153 atoms): 141 to 177 s each on one H100.", "single points in r²SCAN, HSE06, DD-PBE0, HISS, with the search for lower states, in our DFT code, 4 runs (153 atoms): 38 to 54 s each on one H100."]}